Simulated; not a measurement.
{"formula": "ScHfC", "space_group": "Pmmn", "property": "plasma frequency and Fermi velocity", "method": {"name": "r²SCAN", "program": "The DFT code and BoltzTraP2 26.3.1", "known_error": "In our tests on 28 metals, its plasma frequencies missed the measured ones by 13% in the median and were mostly too high, most of all in the magnets Fe and FeSn, at 1.7 and 2.6 times the measured."}, "notes": ["BoltzTraP2 interpolated the bands from 332 irreducible k-points. The sums over the Fermi surface are at 300 K, without spin–orbit coupling. The plasma frequency is Drude's, unscreened. All electrons are taken to have one mean free path λ, which isn't calculated. Correlations that make electrons heavier are left out."], "values": {"plasma_frequency_eV": 3.24, "rms_fermi_velocity_1e5_m_per_s": 3.31, "resistivity_times_mean_free_path_1e-16_ohm_m2": 16.5, "lowest_plasma_frequency_eV": 2.44, "highest_plasma_frequency_eV": 3.59, "resistivity_times_mean_free_path_along_best_axis_1e-16_ohm_m2": 14.0, "resistivity_times_mean_free_path_along_worst_axis_1e-16_ohm_m2": 22.8}, "structure": {"origin_choice": 2, "cell": {"a": 3.322, "b": 4.609, "c": 6.621}, "sites": [["Sc", "2a", 0.25, 0.25, 0.1382], ["Hf", "2a", 0.25, 0.25, 0.6072], ["C", "2b", 0.25, 0.75, 0.6252]], "relaxed_in": "r²SCAN", "starting_structure": "a calculated one from the Alexandria database"}, "ground_state": {"method": "r²SCAN", "program": "dft", "energy_above_hull_meV_per_atom": 45, "magnetic_order": "none"}, "notes_on_the_results": {"notes": ["The plasma frequency is 3.59 eV along a, 3.55 along b and 2.44 along c, with a root mean square of 3.24. On their own k-mesh, these sums have 0.62 states per eV and atom at the Fermi level.", "The resistivity times λ is 14.0 × 10⁻¹⁶ Ω m² along a, 15.1 along b and 22.8 along c, with a harmonic mean of 16.5."]}, "run_times": {"this_property": ["r²SCAN single point with band energies (6 atoms, 432 k-points, bands at 132 k-points): 14 s on 4 vCPUs (AMD EPYC).", "r²SCAN single point with band energies, 2 runs (6 atoms, 432 k-points): 9 s (bands at 332 k-points) and 9 s (bands at 320 k-points) on 16 vCPUs (AMD EPYC).", "BoltzTraP2, band interpolation and Boltzmann transport, 2 runs (6 atoms, 5 bands): 3 s (132 irreducible k-points) and 3 s (332 irreducible k-points) on 4 vCPUs (Intel Xeon).", "Together these used 6.1 vCPU-minutes."]}}